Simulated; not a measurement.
{"formula": "Pt6AgAuB2", "space_group": "P6/mmm", "property": "plasma frequency and Fermi velocity", "method": {"name": "r²SCAN", "program": "The DFT code and BoltzTraP2 26.3.1", "known_error": "In our tests on 28 metals, its plasma frequencies missed the measured ones by 13% in the median and were mostly too high, most of all in the magnets Fe and FeSn, at 1.7 and 2.6 times the measured."}, "notes": ["BoltzTraP2 interpolated the bands from 297 irreducible k-points. The sums over the Fermi surface are at 300 K, without spin–orbit coupling. The plasma frequency is Drude's, unscreened. All electrons are taken to have one mean free path λ, which isn't calculated. Correlations that make electrons heavier are left out."], "structure": {"cell": {"a": 5.542, "c": 5.512}, "sites": [["Pt", "6i", 0.5, 0, 0.2576], ["Ag", "1a", 0, 0, 0], ["Au", "1b", 0, 0, 0.5], ["B", "2c", "1/3", "2/3", 0]], "relaxed_in": "r²SCAN", "starting_structure": "a calculated one, made by putting other elements into a structure from the Materials Project or the Crystallography Open Database and relaxing it with the learned potential PET-OMat"}, "values": {"plasma_frequency_eV": 5.72, "rms_fermi_velocity_1e5_m_per_s": 7.11, "resistivity_times_mean_free_path_1e-16_ohm_m2": 11.3, "lowest_plasma_frequency_eV": 5.47, "highest_plasma_frequency_eV": 6.18, "resistivity_times_mean_free_path_along_best_axis_1e-16_ohm_m2": 10.0, "resistivity_times_mean_free_path_along_worst_axis_1e-16_ohm_m2": 12.1}, "ground_state": {"method": "r²SCAN", "program": "dft", "energy_above_hull_meV_per_atom": 24, "magnetic_order": "none"}, "notes_on_the_results": {"notes": ["The plasma frequency is 5.47 eV in the ab plane and 6.18 along c, with a root mean square of 5.72. On their own k-mesh, these sums have 0.36 states per eV and atom at the Fermi level.", "The resistivity times λ is 12.1 × 10⁻¹⁶ Ω m² in the ab plane and 10.0 along c, with a harmonic mean of 11.3."]}, "run_times": {"this_property": ["r²SCAN single point with band energies (10 atoms, 7×7×7 k-mesh, bands at 60 k-points): 12 s on 4 vCPUs (AMD EPYC).", "r²SCAN single point with band energies, 4 runs (10 atoms, 7×7×7 k-mesh): from 8 s (bands at 297 k-points) to 16 s (bands at 320 k-points) on 16 vCPUs (AMD EPYC), summing to 49 s.", "BoltzTraP2, band interpolation and Boltzmann transport, 3 runs (10 atoms, 7 bands): from 15 s (60 irreducible k-points) to 21 s (133 irreducible k-points) on 4 vCPUs (AMD EPYC), summing to 54 s.", "Together these used 17 vCPU-minutes."]}}